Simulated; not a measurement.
{"formula": "Fr2BaNb2O7", "space_group": "C2/m", "property": "spin–orbit splittings at the band edges", "method": {"name": "r²SCAN with spin–orbit coupling", "program": "dft", "known_error": "In our tests on 11 semiconductors with no atom heavier than tellurium, r²SCAN's split-off energies were typically 5% under the measured ones (in Carrier and Wei, arXiv:cond-mat/0403409), while its gaps are usually too narrow, and its spin splittings have had only one test against measurement (Sakano et al., arXiv:1205.3005)."}, "notes": ["The bands, and so the gap, were made self-consistent with spin–orbit coupling, with no atom moved.", "The crystal has an inversion, which with time reversal keeps every level twofold, so no band's spins are split.", "Coordinates of k are in the reciprocal axes of the conventional cell.", "The remaining notes are on the crystal's structure and ground state.", "Nearly all the compounds of Fr from which the hull is built are copies of like elements' compounds, so a missing competing phase is likelier than usual.", "The gap in r²SCAN is typically 20 to 30% too narrow, by our tests."], "values": {"r²SCAN_gap_without_the_coupling_eV": 2.53, "r²SCAN_gap_with_the_coupling_eV": 2.51, "valence_top_at": "zone-boundary point k = (1, 0, −0.5)", "conduction_bottom_at": "zone-boundary point k = (0, 0, 0.5)", "valence_spin_splitting_meV": 0, "valence_spin_splitting_coefficient_α_eV_Å": 0, "conduction_spin_splitting_meV": 0, "conduction_spin_splitting_coefficient_α_eV_Å": 0}, "structure": {"cell": {"a": 5.809, "b": 5.794, "c": 12.775, "beta": 102.87}, "sites": [["Fr", "4i", 0.1902, 0, 0.376], ["Ba", "2a", 0, 0, 0], ["Nb", "4i", 0.3945, 0, 0.8293], ["O", "2b", 0, 0.5, 0], ["O", "4i", 0.3473, 0, 0.6823], ["O", "8j", 0.1776, 0.2478, 0.8408]], "relaxed_in": "r²SCAN", "starting_structure": "a guess, made by putting other elements into another crystal's structure, with its cell estimated from like compounds, by learned potentials and a fit to DFT's volumes"}, "ground_state": {"method": "r²SCAN", "program": "dft", "energy_above_hull_meV_per_atom": 3, "magnetic_order": "none"}, "notes_on_the_results": {"notes": ["Without the coupling, neither edge is a threefold level that lies clear of the other bands, so no split-off energy is given."]}, "run_times": {"this_property": ["r²SCAN+SOC single point with band energies (12 atoms, 48 k-points, with a search for the band edges over many further k-points): 5.0 min on 16 vCPUs (Intel Xeon)."]}}